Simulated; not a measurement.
{"formula": "Pd6GaSb2", "space_group": "P-62m", "property": "orbital make-up of the electronic states", "method": {"name": "r²SCAN, with Löwdin's projections of the states", "program": "our DFT code", "known_error": "In our tests on 61 crystals, our DFT code and VASP agreed within 0.05 eV on a centre and 1 point on a share nine times in ten, but another choice of orbitals often changes a share by 10 to 60% of itself, and typically moves a centre by 0.1 eV, or by 0.3 for an early metal's d and 0.7 for a metal's p."}, "notes": ["Our DFT code projects the states on free atoms' orbitals, made orthogonal by Löwdin's method, and our own script averages over energy, so counts and shares are approximate.", "A shell's centre is the mean energy of the middle 80% of its filled states, over all its element's atoms, and its marks are the means around their 10% and 90% points. Its count includes its share of the bonds, so a formally empty shell has one too.", "Energies are from the Fermi level, and states are counted down to −12 eV, or −17 for Ga 4s, Ga 4p, Sb 5s and Sb 5p. A shell may have gaps between its marks, so its centre is a mean and needn't be a level. Weight in a distant band can pull a mark far out, and the centre too.", "Densities of states are of both spins, and are converged to about 5%, except beside narrow peaks and in dips. Those at the Fermi level are averaged over about 0.1 eV, so beside a steep edge they take in its tail.", "The rest of the states lies in shells that aren't named, such as most elements' outer s, or in no orbital, as between the atoms. Most metals' empty p shells aren't projected on, so their neighbours' counts and shares take in part of that weight.", "These states are calculated without spin–orbit coupling, which would split Sb 5p."], "values": {"filled_shells": {"Pd 4d": {"electrons_per_atom": 9.4, "centre_eV": -3.27, "lower_mark_eV": -5.2, "upper_mark_eV": -1.8}, "Ga 4s": {"electrons_per_atom": 1.2, "centre_eV": -7.22, "lower_mark_eV": -8.7, "upper_mark_eV": -1.5}, "Ga 4p": {"electrons_per_atom": 2.1, "centre_eV": -3.92, "lower_mark_eV": -6.4, "upper_mark_eV": -1.0}, "Sb 5s": {"electrons_per_atom": 1.6, "centre_eV": -10.31, "lower_mark_eV": -11.8, "upper_mark_eV": -2.9}, "Sb 5p": {"electrons_per_atom": 3.2, "centre_eV": -4.52, "lower_mark_eV": -6.4, "upper_mark_eV": -0.9}}, "states_at_the_fermi_level_per_eV_per_atom": 0.17, "mean_states_per_eV_per_atom_in_ranges_from_the_fermi_level": {"−1.5 to 0 eV": 0.39, "−0.3 to 0 eV": 0.19, "0 to 0.3 eV": 0.18, "0 to 1.5 eV": 0.32}, "shares_at_the_fermi_level_percent": {"Pd 4d": 43, "Sb 5p": 32, "Sb 5s": 8, "Ga 4p": 7, "Ga 4s": 1, "the rest": 9}, "states_at_the_fermi_level_per_eV_per_atom_of_its_element": {"Pd 4d": 0.11, "Ga 4s": 0.02, "Ga 4p": 0.11, "Sb 5s": 0.061, "Sb 5p": 0.24}}, "structure": {"cell": {"a": 7.063, "c": 3.436}, "sites": [["Pd", "3f", 0.3809, 0, 0], ["Pd", "3g", 0.7376, 0, 0.5], ["Ga", "1a", 0, 0, 0], ["Sb", "2d", "1/3", "2/3", 0.5]], "relaxed_in": "r²SCAN", "starting_structure": "a calculated one from the Alexandria database"}, "ground_state": {"method": "r²SCAN", "program": "our DFT code", "energy_above_hull_meV_per_atom": 0, "magnetic_order": "none"}, "notes_on_the_results": {"notes": ["Within 1.5 eV of the Fermi level the density of states, per eV and atom and averaged over about 0.1 eV, is highest (0.81) at the lower end of that range. Within 1.5 eV of the Fermi level it is lowest (0.16) at +0.05 eV."]}, "run_times": {"this_property": ["Our DFT code, r²SCAN single point with density of states (9 atoms, 360 k-points, 2,299-point k-mesh for the density of states): 28 s on 16 vCPUs (AMD EPYC)."]}}